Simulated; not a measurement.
{"material": "NbSi₂ on GaN(000-1)", "family": "contacts to nitride semiconductors", "design": {"semiconductor": "GaN", "face": "(000-1)", "contact": "NbSi2"}, "name": "NbSi₂ on GaN(000-1)", "semiconductor": "GaN", "semiconductor_face": "(000-1)", "contact": "NbSi2", "contact_structure": "CrSi₂ type", "contact_space_group": "P6_222", "spin": "none, so any magnetic order is left out", "terminating_element": null, "segregated_element": null, "method": "Periodic cells of alternating semiconductor and contact, each with two interfaces and its own orientation of the contact, which takes the strain. The learned potential PET-MAD chose each cell's endings and arrangement. Our DFT code then relaxed all but the semiconductor's middle in r²SCAN (PAW, 480 eV). A barrier joins r²SCAN's Fermi level to the bulk's HSE06 band edges through the electrostatic potential in that middle, with spin–orbit coupling in the valence edge. It is the named face's, and the interface energy is the mean of that face's and the opposite one's. The interface energy is against the bulk semiconductor and the strained contact, whose strain energy is the learned potential's, at the chemical potentials given, and against the pure element for any added atoms. A relaxation has settled once its forces are under 0.12 eV/Å and the next step promises under 0.03 eV, or once they are under 0.35 eV/Å and two steps have gained under 0.03 eV.", "check_against_measurements": {"summary": "This method failed its comparison with measurements on such contacts. Against published electron barriers of 13 contacts on GaN and AlN, it was 1.16 eV off (root mean square), though studies of n-type and p-type layers differ by more than that among themselves. Within one study, the difference between two contacts was 1.00 eV off, which is worse than the 0.42 eV of predicting none. AlGaN₂, BN, most compounds and interface energies are unchecked. That comparison came before the search was made to favour stoichiometric faces, and a rerun of most of its cases was still worse than predicting none. The calculated gaps of GaN and AlN are 3.15 and 5.61 eV, against a measured 3.43 (Liu et al., MRS Proceedings) and 6.02 (Physical Review B 82, 075208, 2010). So these values are this method's, and aren't known to be a real contact's.", "properties": {}}, "notes": ["on this polar face the barrier is rough, as the potential's slope in the semiconductor's middle is followed in a straight line to the face", "every interface is clean and at 0 K; the search lets the outer 3 to 4 Å of each crystal mix, which for a reactive metal can take up most or all of the contact, as that may be only 11 Å thick", "the search is short and can miss the lowest arrangement, and the barriers have no image lowering or band bending", "the k-mesh is shifted to leave out the zone's centre, so states at a band's very edge aren't sampled; a negative barrier means that the Fermi level lies in the band, and its size is rough", "VASP supplied the band edges' small steps from the k-mesh to the true extrema, and the spin–orbit shift", "the search could add or remove outer atoms, so the element that meets the contact needn't be the one that usually ends this face"], "caution": "Some of these results are doubtful; see the notes after them.", "electron_barrier_eV": 0.85, "hole_barrier_eV": 2.3, "hse06_band_gap_eV": 3.15, "interface_energy_J_per_m2": 1.39, "values_are": "means over the cells", "cells_without_a_result": 0, "barrier_standard_error_eV": 0.19, "barrier_standard_error_is": "from the 0.27 eV by which such a contact's cells usually scatter", "chemical_potentials_against_the_elements_eV": {"Ga": -0.65, "N": -0.65, "Nb": -0.8, "Si": -0.4}, "cells": [{"contact_face": "(0001)", "contact_strains_percent": [1.6, 1.6], "area_angstrom2": 61.6, "formula": "Ga56N64Nb21Si40", "electron_barrier_eV": 0.85, "hole_barrier_eV": 2.3, "interface_energy_J_per_m2": 1.43, "rough_electron_barrier_at_the_opposite_face_eV": 0.55, "k_mesh": [4, 4, 1], "largest_force_eV_per_angstrom": 0.076, "relaxation_settled": true, "thickest_mixed_layer_angstrom": 0.8, "contact_atoms": 61, "contact_atoms_over_3.6_angstrom_from_the_semiconductors": 34, "structure_from_the_learned_potential": {"lattice_angstrom": [[6.377, 5.523, 0.0], [-7.971, 2.761, 0.0], [0.773, -1.029, 37.145]], "species": ["Nb", "Si", "Nb", "Si", "Si", "Nb", "Si", "Si", "Si", "Nb", "Nb", "Nb", "Si", "Si", "N", "Si", "Si", "N", "N", "N", "N", "N", "N", "N", "Ga", "Ga", "Ga", "Ga", "Ga", "Ga", "N", "Ga", "N", "N", "N", "N", "N", "Ga", "Ga", "Ga", "Ga", "Ga", "Ga", "Ga", "N", "N", "N", "N", "N", "N", "N", "Ga", "Ga", "Ga", "Ga", "Ga", "Ga", "Ga", "N", "N", "N", "N", "N", "N", "N", "Ga", "Ga", "Ga", "Ga", "Ga", "Ga", "Ga", "N", "N", "N", "N", "N", "N", "N", "Ga", "Ga", "Ga", "Ga", "Ga", "Ga", "Ga", "N", "N", "N", "N", "N", "N", "N", "Ga", "Ga", "Ga", "Ga", "Ga", "Ga", "Ga", "N", "N", "N", "N", "N", "N", "N", "Ga", "Ga", "Ga", "Ga", "Ga", "Ga", "Ga", "N", "N", "N", "N", "N", "N", "N", "Ga", "Ga", "Ga", "Ga", "Ga", "Ga", "Ga", "N", "N", "N", "N", "N", "N", "N", "Si", "Si", "Si", "Si", "N", "Nb", "Nb", "Nb", "Si", "Si", "Nb", "Nb", "Si", "Si", "Si", "Si", "Si", "Si", "Nb", "Nb", "Nb", "Nb", "Si", "Si", "Si", "Si", "Si", "Si", "Si", "Si", "Si", "Nb", "Nb", "Nb", "Si", "Si", "Si", "Si", "Si", "Si", "Nb", "Nb", "Nb", "Si", "Si", "Si"], "cartesian_positions_angstrom": [[1.131, 1.959, -13.214], [3.265, 3.853, -13.232], [2.674, 6.533, -13.204], [5.284, 5.728, -13.174], [0.528, 4.592, -13.164], [-2.116, 5.788, -13.093], [-4.211, 3.96, -13.046], [-1.507, 2.822, -12.972], [0.035, 7.508, -13.04], [-4.955, 2.677, -10.948], [-1.441, 8.238, -10.936], [0.047, 5.759, -10.998], [-3.419, 5.28, -10.794], [3.234, 5.709, -10.806], [-1.971, 6.24, -10.524], [1.47, 2.801, -10.758], [-1.602, 2.802, -10.619], [3.14, 3.614, -10.169], [-0.039, 3.576, -10.035], [-1.699, 1.056, -10.052], [1.816, 6.296, -9.963], [-6.352, 3.968, -9.996], [-3.065, 3.694, -9.998], [-0.021, 5.528, -7.512], [-0.005, 3.666, -8.076], [1.624, 6.423, -8.053], [-1.612, 0.932, -8.086], [-6.36, 3.718, -8.069], [3.176, 3.679, -8.129], [-3.178, 3.667, -8.051], [-7.968, 2.745, -7.544], [-1.616, 6.424, -8.094], [-4.785, 2.754, -7.47], [-3.193, 5.528, -7.5], [3.207, 5.495, -7.453], [1.599, 2.784, -7.443], [-1.589, 2.752, -7.434], [-4.783, 2.759, -5.494], [-3.192, 5.526, -5.501], [-1.59, 2.758, -5.481], [-0.004, 5.524, -5.503], [0.001, -0.003, -5.513], [1.598, 2.77, -5.487], [3.197, 5.511, -5.492], [-6.382, 3.68, -4.895], [3.194, 3.677, -4.875], [-3.19, 3.684, -4.888], [-1.596, 6.444, -4.897], [-1.587, 0.913, -4.886], [0.001, 3.689, -4.882], [1.595, 6.437, -4.894], [-6.377, 3.682, -2.917], [3.188, 3.682, -2.917], [-3.188, 3.682, -2.917], [-1.594, 6.443, -2.917], [-1.594, 0.92, -2.917], [0.0, 3.682, -2.917], [1.594, 6.443, -2.917], [-4.783, 2.761, -2.277], [-3.188, 5.522, -2.277], [-1.594, 2.761, -2.277], [0.0, 5.522, -2.277], [0.0, 0.0, -2.277], [1.594, 2.761, -2.277], [3.188, 5.522, -2.277], [-4.783, 2.761, -0.32], [-3.188, 5.522, -0.32], [-1.594, 2.761, -0.32], [0.0, 5.522, -0.32], [0.0, 0.0, -0.32], [1.594, 2.761, -0.32], [3.188, 5.522, -0.32], [-6.377, 3.682, 0.32], [3.188, 3.682, 0.32], [-3.188, 3.682, 0.32], [-1.594, 6.443, 0.32], [-1.594, 0.92, 0.32], [0.0, 3.682, 0.32], [1.594, 6.443, 0.32], [-6.377, 3.682, 2.277], [3.188, 3.682, 2.277], [-3.188, 3.682, 2.277], [-1.594, 6.443, 2.277], [-1.594, 0.92, 2.277], [0.0, 3.682, 2.277], [1.594, 6.443, 2.277], [-4.783, 2.761, 2.917], [-3.188, 5.522, 2.917], [-1.594, 2.761, 2.917], [0.0, 5.522, 2.917], [0.0, 0.0, 2.917], [1.594, 2.761, 2.917], [3.188, 5.522, 2.917], [-4.783, 2.759, 4.866], [-3.18, 5.529, 4.863], [-1.59, 2.762, 4.863], [-0.003, 5.528, 4.857], [-0.002, -0.002, 4.866], [1.592, 2.768, 4.865], [3.188, 5.53, 4.861], [-6.38, 3.683, 5.5], [3.193, 3.689, 5.499], [-3.184, 3.686, 5.496], [-1.587, 6.442, 5.534], [-1.596, 0.92, 5.521], [-0.005, 3.695, 5.513], [1.588, 6.434, 5.52], [3.193, 3.7, 7.432], [-3.176, 3.688, 7.43], [-6.38, 3.68, 7.438], [-0.013, 3.724, 7.457], [1.57, 6.415, 7.466], [-1.593, 0.917, 7.468], [-1.57, 6.438, 7.489], [1.587, 2.778, 8.031], [-4.765, 2.752, 8.034], [-3.201, 5.532, 8.09], [-1.589, 2.764, 8.098], [-1.588, 8.284, 8.121], [3.18, 5.527, 8.133], [-0.003, 5.524, 8.238], [1.529, 2.801, 9.932], [-4.71, 2.707, 9.937], [-3.194, 5.572, 10.016], [-1.536, 2.778, 10.029], [-1.562, 8.223, 10.067], [3.122, 5.559, 10.077], [-0.02, 5.526, 10.316], [-6.286, 3.7, 10.518], [-3.146, 3.703, 10.629], [3.109, 3.699, 10.696], [-1.582, 0.912, 10.673], [0.014, 3.59, 10.826], [-1.692, 6.457, 10.835], [1.625, 6.53, 10.857], [-5.787, 3.904, 12.201], [-3.121, 3.878, 12.419], [-1.633, 0.793, 12.442], [2.762, 3.449, 12.478], [-2.234, 2.374, 13.028], [0.184, 2.881, 13.034], [-2.664, 6.464, 13.066], [-4.601, 1.705, 13.084], [-0.228, 5.486, 13.343], [-7.405, 2.907, 13.412], [-2.14, 2.334, 15.272], [2.675, 3.296, 15.272], [-4.731, 3.319, 15.219], [-2.714, 5.035, 15.233], [4.805, 5.12, 15.28], [0.066, 4.198, 15.31], [2.116, 5.975, 15.306], [0.499, 1.526, 15.338], [-0.503, 6.96, 15.401], [-1.33, 4.643, 17.472], [-6.1, 3.732, 17.47], [3.47, 5.571, 17.492], [-0.811, 1.828, 17.489], [0.852, 6.408, 17.486], [-3.957, 5.504, 17.427], [1.356, 3.78, 17.469], [-3.476, 2.883, 17.44], [-1.893, 7.49, 17.48], [-2.452, 3.734, 19.653], [-7.223, 2.836, 19.642], [2.334, 4.676, 19.643], [0.267, 2.811, 19.652], [-4.502, 1.884, 19.638], [-2.918, 6.483, 19.637], [-4.965, 4.614, 19.636], [-1.796, 0.961, 19.67], [-0.198, 5.541, 19.641], [0.489, 1.359, 21.807], [2.068, 5.983, 21.823], [-2.678, 5.071, 21.816], [2.64, 3.26, 21.786], [-2.102, 2.345, 21.885], [-0.509, 6.944, 21.8], [0.041, 4.236, 21.86], [-4.69, 3.293, 21.818], [4.836, 5.159, 21.796]]}, "structure_relaxed_in_r2scan": {"lattice_angstrom": [[6.377, 5.523, 0.0], [-7.971, 2.761, 0.0], [0.785, -1.081, 37.228]], "species": ["Nb", "Si", "Nb", "Si", "Si", "Nb", "Si", "Si", "Si", "Nb", "Nb", "Nb", "Si", "Si", "N", "Si", "Si", "N", "N", "N", "N", "N", "N", "N", "Ga", "Ga", "Ga", "Ga", "Ga", "Ga", "N", "Ga", "N", "N", "N", "N", "N", "Ga", "Ga", "Ga", "Ga", "Ga", "Ga", "Ga", "N", "N", "N", "N", "N", "N", "N", "Ga", "Ga", "Ga", "Ga", "Ga", "Ga", "Ga", "N", "N", "N", "N", "N", "N", "N", "Ga", "Ga", "Ga", "Ga", "Ga", "Ga", "Ga", "N", "N", "N", "N", "N", "N", "N", "Ga", "Ga", "Ga", "Ga", "Ga", "Ga", "Ga", "N", "N", "N", "N", "N", "N", "N", "Ga", "Ga", "Ga", "Ga", "Ga", "Ga", "Ga", "N", "N", "N", "N", "N", "N", "N", "Ga", "Ga", "Ga", "Ga", "Ga", "Ga", "Ga", "N", "N", "N", "N", "N", "N", "N", "Ga", "Ga", "Ga", "Ga", "Ga", "Ga", "Ga", "N", "N", "N", "N", "N", "N", "N", "Si", "Si", "Si", "Si", "N", "Nb", "Nb", "Nb", "Si", "Si", "Nb", "Nb", "Si", "Si", "Si", "Si", "Si", "Si", "Nb", "Nb", "Nb", "Nb", "Si", "Si", "Si", "Si", "Si", "Si", "Si", "Si", "Si", "Nb", "Nb", "Nb", "Si", "Si", "Si", "Si", "Si", "Si", "Nb", "Nb", "Nb", "Si", "Si", "Si"], "cartesian_positions_angstrom": [[1.11, 2.025, -13.253], [3.205, 3.899, -13.245], [2.579, 6.641, -13.274], [5.227, 5.775, -13.217], [0.412, 4.655, -13.261], [-2.176, 5.826, -13.265], [-4.237, 4.036, -13.15], [-1.514, 2.927, -13.016], [-0.047, 7.571, -13.128], [-4.982, 2.702, -11.101], [-1.539, 8.228, -10.94], [0.017, 5.831, -11.026], [-3.226, 5.414, -10.77], [3.171, 6.118, -10.9], [-1.865, 6.383, -10.043], [1.563, 2.744, -10.759], [-1.536, 2.908, -10.67], [3.175, 3.365, -10.12], [0.038, 3.608, -10.061], [-1.694, 1.155, -10.076], [1.757, 6.325, -9.929], [-6.456, 3.867, -10.019], [-3.002, 3.752, -10.051], [-0.018, 5.53, -7.47], [0.007, 3.685, -8.1], [1.618, 6.42, -8.033], [-1.612, 0.943, -8.095], [-6.381, 3.7, -8.078], [3.193, 3.642, -8.177], [-3.176, 3.684, -8.103], [-7.985, 2.768, -7.481], [-1.632, 6.438, -8.085], [-4.779, 2.764, -7.474], [-3.203, 5.511, -7.445], [3.216, 5.479, -7.466], [1.596, 2.775, -7.452], [-1.589, 2.768, -7.444], [-4.78, 2.763, -5.508], [-3.196, 5.519, -5.503], [-1.593, 2.762, -5.498], [-0.008, 5.522, -5.507], [-0.004, 0.001, -5.512], [1.597, 2.767, -5.506], [3.201, 5.502, -5.51], [-6.378, 3.681, -4.877], [3.188, 3.676, -4.86], [-3.189, 3.679, -4.867], [-1.598, 6.445, -4.873], [-1.594, 0.919, -4.871], [0.001, 3.684, -4.868], [1.599, 6.438, -4.884], [-6.377, 3.682, -2.917], [3.188, 3.682, -2.917], [-3.188, 3.682, -2.917], [-1.594, 6.443, -2.917], [-1.594, 0.92, -2.917], [0.0, 3.682, -2.917], [1.594, 6.443, -2.917], [-4.783, 2.761, -2.277], [-3.188, 5.522, -2.277], [-1.594, 2.761, -2.277], [0.0, 5.522, -2.277], [0.0, 0.0, -2.277], [1.594, 2.761, -2.277], [3.188, 5.522, -2.277], [-4.783, 2.761, -0.32], [-3.188, 5.522, -0.32], [-1.594, 2.761, -0.32], [0.0, 5.522, -0.32], [0.0, 0.0, -0.32], [1.594, 2.761, -0.32], [3.188, 5.522, -0.32], [-6.377, 3.682, 0.32], [3.188, 3.682, 0.32], [-3.188, 3.682, 0.32], [-1.594, 6.443, 0.32], [-1.594, 0.92, 0.32], [0.0, 3.682, 0.32], [1.594, 6.443, 0.32], [-6.377, 3.682, 2.277], [3.188, 3.682, 2.277], [-3.188, 3.682, 2.277], [-1.594, 6.443, 2.277], [-1.594, 0.92, 2.277], [0.0, 3.682, 2.277], [1.594, 6.443, 2.277], [-4.783, 2.761, 2.917], [-3.188, 5.522, 2.917], [-1.594, 2.761, 2.917], [0.0, 5.522, 2.917], [0.0, 0.0, 2.917], [1.594, 2.761, 2.917], [3.188, 5.522, 2.917], [-4.78, 2.755, 4.874], [-3.178, 5.526, 4.871], [-1.588, 2.758, 4.87], [-0.001, 5.524, 4.866], [0.0, -0.006, 4.875], [1.594, 2.764, 4.873], [3.19, 5.525, 4.869], [-6.376, 3.679, 5.493], [3.196, 3.685, 5.494], [-3.181, 3.683, 5.493], [-1.585, 6.44, 5.529], [-1.592, 0.918, 5.515], [-0.002, 3.691, 5.505], [1.592, 6.432, 5.512], [3.197, 3.694, 7.441], [-3.169, 3.685, 7.439], [-6.374, 3.674, 7.441], [-0.007, 3.714, 7.461], [1.578, 6.412, 7.471], [-1.587, 0.914, 7.475], [-1.568, 6.432, 7.499], [1.592, 2.768, 8.018], [-4.759, 2.749, 8.028], [-3.197, 5.526, 8.087], [-1.584, 2.76, 8.092], [-1.58, 8.282, 8.11], [3.188, 5.523, 8.119], [0.005, 5.518, 8.213], [1.538, 2.787, 9.935], [-4.7, 2.71, 9.946], [-3.188, 5.564, 10.035], [-1.527, 2.775, 10.043], [-1.545, 8.222, 10.072], [3.132, 5.546, 10.08], [-0.008, 5.51, 10.31], [-6.273, 3.693, 10.53], [-3.132, 3.7, 10.637], [3.099, 3.695, 10.671], [-1.57, 0.907, 10.658], [0.03, 3.586, 10.804], [-1.672, 6.45, 10.8], [1.629, 6.524, 10.826], [-5.748, 3.918, 12.231], [-3.104, 3.86, 12.448], [-1.646, 0.743, 12.433], [2.861, 3.412, 12.476], [-2.228, 2.335, 13.005], [0.179, 2.883, 13.094], [-2.648, 6.459, 13.102], [-4.638, 1.682, 13.079], [-0.199, 5.458, 13.357], [-7.404, 2.966, 13.427], [-2.16, 2.338, 15.258], [2.618, 3.333, 15.262], [-4.758, 3.321, 15.182], [-2.788, 5.056, 15.249], [4.792, 5.107, 15.261], [0.032, 4.2, 15.338], [2.015, 6.032, 15.328], [0.459, 1.511, 15.355], [-0.567, 6.959, 15.398], [-1.374, 4.66, 17.487], [-6.131, 3.742, 17.476], [3.428, 5.586, 17.483], [-0.854, 1.829, 17.476], [0.804, 6.416, 17.499], [-4.006, 5.504, 17.43], [1.314, 3.809, 17.474], [-3.498, 2.904, 17.425], [-1.942, 7.515, 17.488], [-2.496, 3.751, 19.665], [-7.256, 2.84, 19.65], [2.286, 4.696, 19.649], [0.245, 2.814, 19.653], [-4.542, 1.908, 19.647], [-2.955, 6.508, 19.653], [-5.0, 4.62, 19.649], [-1.835, 0.976, 19.669], [-0.236, 5.555, 19.656], [0.474, 1.359, 21.838], [2.003, 5.992, 21.823], [-2.749, 5.074, 21.829], [2.628, 3.282, 21.801], [-2.126, 2.355, 21.901], [-0.562, 6.947, 21.831], [0.018, 4.252, 21.84], [-4.721, 3.333, 21.851], [4.807, 5.201, 21.82]]}}, {"contact_face": "(0001)", "contact_strains_percent": [1.6, 1.6], "area_angstrom2": 61.6, "formula": "Ga56N65Nb20Si41", "electron_barrier_eV": 0.85, "hole_barrier_eV": 2.3, "interface_energy_J_per_m2": 1.36, "rough_electron_barrier_at_the_opposite_face_eV": 0.41, "k_mesh": [4, 4, 1], "largest_force_eV_per_angstrom": 0.114, "relaxation_settled": true, "thickest_mixed_layer_angstrom": 0.7, "contact_atoms": 61, "contact_atoms_over_3.6_angstrom_from_the_semiconductors": 31, "structure_from_the_learned_potential": {"lattice_angstrom": [[-7.971, -2.761, 0.0], [-1.594, -8.284, 0.0], [0.313, -3.229, 36.995]], "species": ["Nb", "Si", "Nb", "Si", "Si", "Nb", "Si", "Si", "Si", "Si", "Si", "Nb", "Si", "Nb", "Si", "Si", "Si", "N", "N", "N", "N", "N", "N", "N", "N", "Ga", "Ga", "Ga", "Ga", "Ga", "Ga", "Ga", "N", "N", "N", "N", "N", "N", "Ga", "Ga", "Ga", "Ga", "Ga", "Ga", "Ga", "N", "N", "N", "N", "N", "N", "N", "Ga", "Ga", "Ga", "Ga", "Ga", "Ga", "Ga", "N", "N", "N", "N", "N", "N", "N", "Ga", "Ga", "Ga", "Ga", "Ga", "Ga", "Ga", "N", "N", "N", "N", "N", "N", "N", "Ga", "Ga", "Ga", "Ga", "Ga", "Ga", "Ga", "N", "N", "N", "N", "N", "N", "N", "Ga", "Ga", "Ga", "Ga", "Ga", "Ga", "Ga", "N", "N", "N", "N", "N", "N", "N", "Ga", "Ga", "Ga", "Ga", "Ga", "Ga", "Ga", "N", "N", "N", "N", "N", "N", "N", "Ga", "Ga", "Ga", "Ga", "Ga", "Ga", "Ga", "N", "N", "N", "N", "N", "N", "N", "Si", "Si", "Si", "Si", "N", "Nb", "N", "Nb", "Nb", "Si", "Nb", "Nb", "Si", "Nb", "Si", "Si", "Si", "Si", "Si", "Si", "Si", "Si", "Nb", "Nb", "Nb", "Si", "Si", "Si", "Si", "Si", "Si", "Nb", "Nb", "Nb", "Si", "Si", "Si", "Si", "Si", "Si", "Nb", "Nb", "Nb", "Si", "Si", "Si"], "cartesian_positions_angstrom": [[-8.304, -6.595, -13.218], [-2.54, -2.069, -13.263], [-5.238, -2.904, -13.187], [-6.182, -8.378, -13.209], [-3.177, -4.81, -13.093], [-3.595, -7.516, -13.131], [-7.838, -3.747, -13.109], [-5.631, -5.653, -13.052], [-8.952, -9.407, -13.058], [-1.827, -4.114, -11.237], [-7.052, -6.082, -11.059], [-7.388, -8.829, -11.037], [-3.862, -2.903, -10.995], [-1.411, -1.61, -11.062], [-4.743, -7.94, -10.766], [-6.234, -3.605, -10.72], [-1.942, -6.904, -10.664], [-3.536, -1.356, -10.144], [-7.484, -4.706, -10.081], [-1.514, -5.318, -10.041], [-6.205, -7.226, -10.062], [-8.412, -10.4, -10.017], [-4.73, -4.024, -9.97], [-3.251, -7.706, -9.872], [-1.613, -2.784, -7.664], [-1.6, -4.696, -8.156], [-3.25, -1.78, -8.141], [-7.911, -4.625, -8.108], [-4.742, -4.544, -8.119], [-6.355, -7.331, -8.058], [-8.014, -10.162, -8.051], [-3.204, -7.411, -7.958], [-7.95, -8.292, -7.498], [-3.2, -5.536, -7.472], [-6.33, -5.506, -7.458], [-4.786, -2.715, -7.436], [-4.814, -8.286, -7.41], [-0.005, -0.053, -7.406], [-7.968, -8.284, -5.511], [-6.361, -5.517, -5.496], [-4.78, -2.746, -5.491], [-4.793, -8.29, -5.465], [-3.193, -5.515, -5.501], [-1.597, -2.769, -5.567], [0.003, -0.018, -5.461], [-1.592, -4.596, -4.907], [-7.981, -4.628, -4.892], [-7.974, -10.119, -4.872], [-6.384, -7.36, -4.875], [-4.779, -4.591, -4.874], [-3.169, -1.852, -4.886], [-3.19, -7.361, -4.877], [-1.594, -4.602, -2.917], [-7.971, -4.602, -2.917], [-7.971, -10.125, -2.917], [-6.377, -7.363, -2.917], [-4.783, -4.602, -2.917], [-3.188, -1.841, -2.917], [-3.188, -7.363, -2.917], [-7.971, -8.284, -2.277], [-6.377, -5.522, -2.277], [-4.783, -2.761, -2.277], [-4.783, -8.284, -2.277], [-3.188, -5.522, -2.277], [-1.594, -2.761, -2.277], [0.0, 0.0, -2.277], [-7.971, -8.284, -0.32], [-6.377, -5.522, -0.32], [-4.783, -2.761, -0.32], [-4.783, -8.284, -0.32], [-3.188, -5.522, -0.32], [-1.594, -2.761, -0.32], [0.0, 0.0, -0.32], [-1.594, -4.602, 0.32], [-7.971, -4.602, 0.32], [-7.971, -10.125, 0.32], [-6.377, -7.363, 0.32], [-4.783, -4.602, 0.32], [-3.188, -1.841, 0.32], [-3.188, -7.363, 0.32], [-1.594, -4.602, 2.277], [-7.971, -4.602, 2.277], [-7.971, -10.125, 2.277], [-6.377, -7.363, 2.277], [-4.783, -4.602, 2.277], [-3.188, -1.841, 2.277], [-3.188, -7.363, 2.277], [-7.971, -8.284, 2.917], [-6.377, -5.522, 2.917], [-4.783, -2.761, 2.917], [-4.783, -8.284, 2.917], [-3.188, -5.522, 2.917], [-1.594, -2.761, 2.917], [0.0, 0.0, 2.917], [-7.975, -8.283, 4.865], [-6.376, -5.514, 4.862], [-4.782, -2.761, 4.861], [-4.775, -8.276, 4.862], [-3.185, -5.524, 4.858], [-1.592, -2.763, 4.858], [-0.005, 0.007, 4.86], [-1.602, -4.601, 5.523], [-7.977, -4.593, 5.512], [-7.976, -10.129, 5.513], [-6.375, -7.359, 5.496], [-4.773, -4.604, 5.51], [-3.185, -1.839, 5.5], [-3.184, -7.356, 5.54], [-3.176, -1.848, 7.429], [-6.381, -7.351, 7.427], [-7.984, -4.576, 7.449], [-4.751, -4.615, 7.448], [-7.981, -10.131, 7.453], [-1.622, -4.61, 7.47], [-3.176, -7.34, 7.493], [-6.382, -5.497, 8.048], [-7.972, -8.279, 8.056], [-4.773, -2.761, 8.066], [-4.788, -8.298, 8.078], [-1.59, -2.76, 8.12], [-1.595, -8.276, 8.176], [-3.193, -5.524, 8.216], [-6.353, -5.42, 9.956], [-7.985, -8.229, 9.966], [-4.771, -2.811, 9.976], [-4.788, -8.297, 9.981], [-1.557, -2.818, 10.056], [-1.634, -8.248, 10.146], [-3.21, -5.526, 10.26], [-6.368, -7.279, 10.542], [-7.903, -10.061, 10.642], [-3.172, -1.914, 10.74], [-7.977, -4.592, 10.76], [-4.843, -4.561, 10.77], [-1.528, -4.625, 10.786], [-3.277, -7.434, 10.84], [-6.294, -7.002, 12.302], [-7.561, -10.004, 12.388], [-3.266, -2.312, 12.523], [-7.842, -4.95, 12.569], [-7.099, -8.411, 12.938], [-3.961, -8.204, 12.856], [-3.152, -4.031, 13.013], [-5.23, -4.122, 12.978], [-1.146, -4.588, 13.008], [-1.808, -7.12, 13.304], [-7.991, -3.439, 15.083], [-6.551, -8.015, 15.104], [-2.809, -1.444, 15.051], [-3.24, -4.256, 15.171], [-5.32, -2.476, 15.124], [-3.86, -6.988, 15.068], [-8.498, -6.07, 15.141], [-5.959, -5.256, 15.182], [-9.17, -8.799, 15.272], [-5.415, -8.956, 17.273], [-6.999, -4.365, 17.301], [-2.255, -5.28, 17.362], [-1.689, -2.446, 17.301], [-4.852, -6.153, 17.325], [-8.051, -9.841, 17.327], [-2.732, -7.933, 17.235], [-4.325, -3.293, 17.311], [-7.507, -6.995, 17.307], [-6.254, -6.566, 19.498], [-9.448, -10.267, 19.47], [-3.05, -2.867, 19.476], [-4.067, -8.446, 19.467], [-5.663, -3.85, 19.47], [-8.847, -7.521, 19.485], [-8.269, -4.808, 19.486], [-3.496, -5.745, 19.502], [-6.664, -9.393, 19.483], [-2.79, -1.572, 21.658], [-5.998, -5.231, 21.655], [-9.173, -8.942, 21.629], [-6.46, -7.993, 21.683], [-8.042, -3.385, 21.679], [-3.274, -4.309, 21.634], [-3.736, -7.05, 21.666], [-5.305, -2.457, 21.625], [-8.532, -6.126, 21.69]]}, "structure_relaxed_in_r2scan": {"lattice_angstrom": [[-7.971, -2.761, 0.0], [-1.594, -8.284, 0.0], [0.316, -3.25, 37.02]], "species": ["Nb", "Si", "Nb", "Si", "Si", "Nb", "Si", "Si", "Si", "Si", "Si", "Nb", "Si", "Nb", "Si", "Si", "Si", "N", "N", "N", "N", "N", "N", "N", "N", "Ga", "Ga", "Ga", "Ga", "Ga", "Ga", "Ga", "N", "N", "N", "N", "N", "N", "Ga", "Ga", "Ga", "Ga", "Ga", "Ga", "Ga", "N", "N", "N", "N", "N", "N", "N", "Ga", "Ga", "Ga", "Ga", "Ga", "Ga", "Ga", "N", "N", "N", "N", "N", "N", "N", "Ga", "Ga", "Ga", "Ga", "Ga", "Ga", "Ga", "N", "N", "N", "N", "N", "N", "N", "Ga", "Ga", "Ga", "Ga", "Ga", "Ga", "Ga", "N", "N", "N", "N", "N", "N", "N", "Ga", "Ga", "Ga", "Ga", "Ga", "Ga", "Ga", "N", "N", "N", "N", "N", "N", "N", "Ga", "Ga", "Ga", "Ga", "Ga", "Ga", "Ga", "N", "N", "N", "N", "N", "N", "N", "Ga", "Ga", "Ga", "Ga", "Ga", "Ga", "Ga", "N", "N", "N", "N", "N", "N", "N", "Si", "Si", "Si", "Si", "N", "Nb", "N", "Nb", "Nb", "Si", "Nb", "Nb", "Si", "Nb", "Si", "Si", "Si", "Si", "Si", "Si", "Si", "Si", "Nb", "Nb", "Nb", "Si", "Si", "Si", "Si", "Si", "Si", "Nb", "Nb", "Nb", "Si", "Si", "Si", "Si", "Si", "Si", "Nb", "Nb", "Nb", "Si", "Si", "Si"], "cartesian_positions_angstrom": [[-8.308, -6.578, -13.218], [-2.546, -2.094, -13.23], [-5.226, -2.882, -13.19], [-6.19, -8.388, -13.195], [-3.191, -4.824, -13.066], [-3.575, -7.531, -13.112], [-7.831, -3.724, -13.096], [-5.608, -5.599, -13.028], [-8.916, -9.4, -13.101], [-1.83, -4.116, -11.253], [-7.066, -6.088, -11.068], [-7.435, -8.834, -11.054], [-3.846, -2.91, -11.011], [-1.396, -1.569, -11.039], [-4.752, -7.942, -10.801], [-6.23, -3.575, -10.736], [-2.001, -6.907, -10.691], [-3.51, -1.37, -10.154], [-7.46, -4.714, -10.066], [-1.526, -5.306, -10.038], [-6.21, -7.231, -10.067], [-8.442, -10.384, -10.008], [-4.734, -3.994, -9.948], [-3.269, -7.725, -9.835], [-1.609, -2.783, -7.644], [-1.601, -4.701, -8.176], [-3.255, -1.776, -8.168], [-7.901, -4.62, -8.122], [-4.739, -4.541, -8.136], [-6.352, -7.33, -8.091], [-8.019, -10.16, -8.077], [-3.209, -7.42, -7.967], [-7.95, -8.29, -7.489], [-3.199, -5.537, -7.459], [-6.323, -5.508, -7.45], [-4.791, -2.709, -7.429], [-4.824, -8.288, -7.395], [-0.004, -0.053, -7.39], [-7.969, -8.283, -5.523], [-6.36, -5.519, -5.505], [-4.781, -2.742, -5.5], [-4.798, -8.292, -5.47], [-3.193, -5.515, -5.509], [-1.598, -2.769, -5.583], [0.003, -0.02, -5.465], [-1.592, -4.594, -4.895], [-7.98, -4.63, -4.878], [-7.974, -10.117, -4.858], [-6.386, -7.36, -4.86], [-4.779, -4.589, -4.863], [-3.168, -1.853, -4.871], [-3.191, -7.361, -4.863], [-1.594, -4.602, -2.917], [-7.971, -4.602, -2.917], [-7.971, -10.125, -2.917], [-6.377, -7.363, -2.917], [-4.783, -4.602, -2.917], [-3.188, -1.841, -2.917], [-3.188, -7.363, -2.917], [-7.971, -8.284, -2.277], [-6.377, -5.522, -2.277], [-4.783, -2.761, -2.277], [-4.783, -8.284, -2.277], [-3.188, -5.522, -2.277], [-1.594, -2.761, -2.277], [0.0, 0.0, -2.277], [-7.971, -8.284, -0.32], [-6.377, -5.522, -0.32], [-4.783, -2.761, -0.32], [-4.783, -8.284, -0.32], [-3.188, -5.522, -0.32], [-1.594, -2.761, -0.32], [0.0, 0.0, -0.32], [-1.594, -4.602, 0.32], [-7.971, -4.602, 0.32], [-7.971, -10.125, 0.32], [-6.377, -7.363, 0.32], [-4.783, -4.602, 0.32], [-3.188, -1.841, 0.32], [-3.188, -7.363, 0.32], [-1.594, -4.602, 2.277], [-7.971, -4.602, 2.277], [-7.971, -10.125, 2.277], [-6.377, -7.363, 2.277], [-4.783, -4.602, 2.277], [-3.188, -1.841, 2.277], [-3.188, -7.363, 2.277], [-7.971, -8.284, 2.917], [-6.377, -5.522, 2.917], [-4.783, -2.761, 2.917], [-4.783, -8.284, 2.917], [-3.188, -5.522, 2.917], [-1.594, -2.761, 2.917], [0.0, 0.0, 2.917], [-7.976, -8.281, 4.877], [-6.378, -5.514, 4.874], [-4.786, -2.759, 4.874], [-4.777, -8.276, 4.874], [-3.187, -5.525, 4.871], [-1.596, -2.762, 4.871], [-0.009, 0.008, 4.872], [-1.602, -4.6, 5.511], [-7.978, -4.591, 5.5], [-7.979, -10.124, 5.503], [-6.376, -7.358, 5.49], [-4.775, -4.603, 5.494], [-3.187, -1.836, 5.491], [-3.188, -7.357, 5.534], [-3.182, -1.839, 7.439], [-6.379, -7.35, 7.44], [-7.983, -4.573, 7.455], [-4.756, -4.612, 7.449], [-7.988, -10.122, 7.461], [-1.623, -4.607, 7.476], [-3.185, -7.343, 7.513], [-6.382, -5.496, 8.031], [-7.972, -8.269, 8.048], [-4.782, -2.758, 8.033], [-4.797, -8.294, 8.084], [-1.592, -2.756, 8.089], [-1.595, -8.274, 8.162], [-3.197, -5.518, 8.185], [-6.352, -5.414, 9.96], [-7.976, -8.208, 9.983], [-4.776, -2.804, 9.958], [-4.786, -8.29, 10.025], [-1.561, -2.813, 10.046], [-1.631, -8.242, 10.163], [-3.216, -5.531, 10.265], [-6.366, -7.252, 10.567], [-7.893, -10.039, 10.618], [-3.191, -1.926, 10.681], [-7.975, -4.599, 10.73], [-4.839, -4.543, 10.732], [-1.542, -4.617, 10.744], [-3.27, -7.428, 10.797], [-6.28, -6.935, 12.347], [-7.524, -9.978, 12.375], [-3.218, -2.278, 12.477], [-7.9, -4.968, 12.576], [-7.001, -8.411, 12.927], [-3.974, -8.166, 12.999], [-3.096, -3.956, 13.011], [-5.268, -4.09, 12.986], [-1.155, -4.654, 13.015], [-1.746, -7.196, 13.339], [-8.029, -3.442, 15.131], [-6.551, -8.027, 15.108], [-2.833, -1.465, 15.107], [-3.185, -4.284, 15.124], [-5.279, -2.544, 15.13], [-3.847, -7.033, 15.179], [-8.472, -6.114, 15.138], [-5.982, -5.289, 15.14], [-9.142, -8.827, 15.291], [-5.427, -8.973, 17.298], [-6.988, -4.404, 17.317], [-2.254, -5.309, 17.363], [-1.675, -2.455, 17.317], [-4.87, -6.166, 17.367], [-8.031, -9.887, 17.332], [-2.732, -7.932, 17.291], [-4.289, -3.35, 17.31], [-7.502, -7.001, 17.32], [-6.259, -6.593, 19.528], [-9.436, -10.262, 19.494], [-3.044, -2.877, 19.499], [-4.064, -8.468, 19.5], [-5.652, -3.862, 19.498], [-8.85, -7.533, 19.51], [-8.269, -4.815, 19.513], [-3.482, -5.771, 19.519], [-6.663, -9.42, 19.497], [-2.815, -1.587, 21.713], [-6.023, -5.267, 21.676], [-9.193, -8.948, 21.66], [-6.473, -8.016, 21.725], [-8.039, -3.389, 21.711], [-3.265, -4.321, 21.656], [-3.71, -7.061, 21.696], [-5.286, -2.46, 21.649], [-8.518, -6.128, 21.718]]}}], "notes_on_the_results": {"known_limit": "This design's search didn't favour stoichiometric faces.", "notes": ["in cells 1 and 2 the two interfaces together hold much more N than the semiconductor's formula gives, as the search could add and remove atoms; a real contact with less N to draw on could have another barrier", "the chemical potentials given are in the middle of the range that the two crystals allow; the search could add or remove atoms at those, as if from a reservoir, and the interface energy includes what that gained; had the two crystals been their only source, with pure elements left over, the same cells would give about 2.2 J/m², or less if those elements reacted in turn"]}, "run_times": ["structure search with the learned potential PET-MAD, 2 runs (181 to 182 atoms): 651 to 1,066 s each on 16 vCPUs (AMD EPYC).", "r²SCAN relaxation in our DFT code, 2 runs (181 to 182 atoms): 201 to 285 s each on 16 vCPUs (AMD EPYC, Intel Xeon).", "r²SCAN single point in our DFT code (181 atoms): 1,446 s on 16 vCPUs (AMD EPYC).", "r²SCAN single point in our DFT code (182 atoms): 171 s on 16 vCPUs (AMD EPYC)."]}